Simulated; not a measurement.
{"formula": "K2Tl3PuO6", "space_group": "C2/m", "property": "relaxed structure and formation energy", "method": {"name": "r²SCAN", "program": "dft", "known_error": "On compounds of Pa to Cm in our tests, with or without rVV10, it missed over 50 measured formation enthalpies by 0.07 to 0.08 eV per atom and 147 volumes by 2.2% on average."}, "notes": ["A learned potential took the relaxation's first steps, and DFT finished it. No distortion of lower symmetry was looked for, except any that an order of spins or orbitals brings, so the crystal may be unstable against one.", "The values with spin–orbit coupling rest on a further run, with no atom moved and the spins started along c. All the others leave it out. With Pa to Cm we haven't tested the coupling's effect on the formation energy against measurement, and it can differ much between functionals and between programs.", "The hull is built from a list of measured and predicted phases of these elements, in the same method. Most of those were relaxed by a learned potential and then loosely by DFT, which in a few left the potential's cell as it was.", "In our tests the cohesive energies of Th to Cm missed by up to 1 eV per atom.", "Without spin–orbit coupling, which lowers free atoms of Tl, Pb, Bi and Po, the cohesive energy is too high.", "The density takes Pu's mass number as 244.", "A label such as Tl1 counts that element's sites, in the structure's order.", "The formation energy is relative to bcc K, hcp Tl, distorted δ-Pu (not its usual form, antiferromagnetic in r²SCAN, unlike the real metal) and O₂ molecules.", "Our list of phases has no other structure of this formula, so none was compared.", "A partly filled 5f shell has several states in r²SCAN, and a calculation can end in one that is up to 0.1 eV per atom above the lowest, with another gap and another ranking of the magnetic orders.", "The moments on plutonium are the spins alone, without the orbital moment, which opposes the spin and is usually as large or larger. The real moments on plutonium, and their order, may be quite different, or they may vanish.", "Plutonium has no stable isotope, so this crystal is radioactive.", "Its gap is called direct or indirect in the zone of the magnetic cell, which is twice as large as the crystal's primitive cell and folds its bands. r²SCAN puts the filled 5f levels of plutonium too high and the empty ones too low, so the real gap may be much wider than r²SCAN's, as it was by 1.5 to 2 eV in our tests of three dioxides.", "With spin–orbit coupling a gap in r²SCAN is usually too narrow, so it needn't be nearer the real one than the gap without.", "r²SCAN can choose the wrong magnetic order, or give one to a crystal that really has none."], "structure": {"cell": {"a": 6.555, "b": 11.425, "c": 6.377, "beta": 107.67}, "sites": [["K", "4g", 0, 0.1683, 0], ["Tl", "2c", 0, 0, 0.5], ["Tl", "4h", 0, 0.3429, 0.5], ["Pu", "2b", 0, 0.5, 0], ["O", "4i", 0.3203, 0, 0.2356], ["O", "8j", 0.1869, 0.3796, 0.1723]], "relaxed_in": "r²SCAN", "before_relaxation": {"source": "a calculated one from the Alexandria database", "space_group": "C2/m", "cell": {"a": 6.617, "b": 11.657, "c": 6.488, "beta": 107.86}, "sites": [["K", "4g", 0, 0.1691, 0], ["Tl", "2c", 0, 0, 0.5], ["Tl", "4h", 0, 0.3456, 0.5], ["Pu", "2b", 0, 0.5, 0], ["O", "4i", 0.3193, 0, 0.2265], ["O", "8j", 0.1874, 0.3799, 0.1747]]}}, "values": {"formation_energy_eV_per_atom": -1.722, "energy_above_hull_meV_per_atom": 17, "cohesive_energy_eV_per_atom": 4.07, "band_gap_eV": 1.39, "gap_is_direct": true, "least_direct_gap_eV": 1.39, "density_g_per_cm3": 7.53, "volume_Å3_per_atom": 18.96, "magnetic_order": "antiferromagnetic", "kind_of_order_is_decided_in_this_method": true, "net_moment_μB_per_formula_unit": 0.0, "formation_energy_with_spin_orbit_eV_per_atom": -1.734, "band_gap_with_spin_orbit_eV": 1.2, "dimensions_of_bonding": 3, "is_polar": false, "nearest_neighbours_Å": {"Pu–O": 1.95, "Tl–O": 2.5, "K–O": 2.66}, "neighbours": {"K": "6 O (2 at 2.66, 2 at 2.78 and 2 at 2.91 Å)", "Tl1": "6 O (4 at 2.80 and 2 at 3.07 Å)", "Tl2": "4 O (2 at 2.50 and 2 at 2.76 Å) [TlO₄, all to one side, with angles of 67, 88, 100 and 163°]", "Pu": "6 O (4 at 1.95 and 2 at 2.17 Å) [PuO₆ octahedron, uneven bonds]", "O1": "1 Pu at 2.17 Å, 3 Tl (2 at 2.50 and 1 at 3.07 Å) and 2 K at 2.91 Å", "O2": "1 Pu at 1.95 Å, 2 K at 2.66 and 2.78 Å and 2 Tl at 2.76 and 2.80 Å"}, "shortest_distances_of_other_pairs_Å": {"Tl–Tl": 3.59, "Tl–Pu": 3.66, "K–Tl": 3.72, "K–K": 3.77, "K–Pu": 3.79}, "lowest_mixture_of_other_formulas": [{"formula": "K2PuO4", "space_group": "I4/mmm", "share_of_atoms": 0.583, "formation_energy_eV_per_atom": -2.475, "structure_is_from": "the Materials Project"}, {"formula": "Tl4O3", "space_group": "P2_1/m", "share_of_atoms": 0.292, "formation_energy_eV_per_atom": -0.727, "structure_is_from": "the Materials Project"}, {"formula": "Tl2O", "space_group": "R-3m", "share_of_atoms": 0.125, "formation_energy_eV_per_atom": -0.664, "structure_is_from": "the Materials Project"}], "energy_above_that_mixture_meV_per_atom": 17}, "notes_on_the_results": {"notes": ["The lowest orders that were compared lie within 1 meV per magnetic atom of each other, so in this method the crystal would order only below about 10 K, if at all, unless other pairs of spins couple more strongly.", "Through its 6 O, Tl1 shares edges with 4 Tl and 2 Pu, and corners with 2 Pu. Through its 4 O, Tl2 shares edges with 3 Tl and 2 Pu. Through its 6 O, Pu shares edges with 6 Tl, and corners with 2 Tl. That count leaves out K."]}, "run_times": {"relaxation_and_ground_state": ["The learned potential PET-OMat, first guess at the structure, which DFT may not use (12 atoms): 9 s on 4 vCPUs (AMD EPYC).", "r²SCAN single point, 8 runs: from 11 s (12 atoms, 36 k-points, light settings) to 54 s (12 atoms, 36 k-points, spin-polarised) on 4 vCPUs, summing to 4.5 min.", "r²SCAN single point, 10 runs (spin-polarised): from 22 s (12 atoms, 36 k-points) to 75 s (24 atoms, 18 k-points, light settings) on 16 vCPUs (Intel Xeon), summing to 7.6 min.", "r²SCAN relaxation (12 atoms, 36 k-points, spin-polarised, 9 steps): 82 s on 16 vCPUs (Intel Xeon).", "r²SCAN single point with band energies, 3 runs (24 atoms, spin-polarised): from 30 s (12 k-points, bands at 10 k-points) to 93 s (96 k-points, bands at 80 k-points) on 16 vCPUs (Intel Xeon), summing to 3.0 min.", "r²SCAN+SOC single point with band energies, 2 runs (24 atoms, 12 k-points): 5.0 min (bands at 10 k-points) and 22 min (with a search for the band edges over many further k-points) on 16 vCPUs (Intel Xeon).", "Together these used 11 vCPU-hours."]}}